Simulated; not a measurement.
{"reaction": "[Ge(H₂PO₄)₂(OH)₂(H₂O)] + H₂O ⇌ [Ge(H₂PO₄)₂(OH)₃(H₂O)]⁻ + H⁺", "what": "Loss of a proton from Ge(IV) with 2 × phosphate, at a net charge of 0", "ligand": {"name": "phosphate", "as_a_neutral_molecule": "H₃PO₄", "SMILES_without_its_movable_protons,_and_with_its_donors_numbered": "[O-:1]P([O-:2])([O-:3])=[O:4]"}, "about": "An equilibrium in water at 25 °C and infinite dilution, of the sort that decides what wet etches, cleans and polishes dissolve and keep in solution. A complex here has one central atom, and is given in its lowest form found, with whatever number of bound waters that has. Ions and ligands are crossed to fill series, so many of these species would really precipitate, polymerise or react further, or form too slowly to be seen, and none of that is considered.", "series": ["Loss of a proton from M(IV) with 2 × phosphate, at a net charge of 0", "Loss of a proton from Ge(IV) with 2 × L, at a net charge of 0", "Loss of a proton from Ge(IV) with n × phosphate, at a net charge of 0", "Loss of a proton from Ge(IV) with 2 × phosphate, at a net charge of q"], "method": {"solvent": "There are two models of the water, both inside a continuum. The fuller one gives each solute 12 explicit outer waters, beyond any that are bound to its centre. The other has no outer waters. The continuum has no hydrogen bonds, and hydrates small or highly charged ions too weakly, so without outer waters a reaction that neutralises charge is often too favourable by many powers of ten.", "structures": "The learned potential OrbMol-v2, with a cheap continuum and corrections from DFT, searched the number of bound waters, the donors, the protons' places, the shape and the conformation. The lowest forms were then relaxed in B3LYP-D4 by PySCF, in C-PCM water with SMD's radii, with def2-SVP on H to F, def2-TZVP on heavier atoms (less the main groups' f functions), and diffuse functions on N, chalcogens and halogens. They were ranked by their free energy in ωB97M-V, the main method, less 8 kJ/mol for each bound water, which is our estimate of its gain from outer waters. The lowest was given outer waters, as were any close second and any likely form with one or two more bound waters, which may last only among outer ones. The lowest of those was then taken, by that method and the potential's vibrations, or by DFT's own where those were in doubt. It's used in every method. The model with no outer waters uses the form from which that cluster was begun, which needn't be its own lowest. Except under its clusters, a species is described below as it is with no outer waters.", "outer_waters": "The learned potential searched about 250 arrangements of the outer waters on that form, and B3LYP-D4 relaxed the whole of the likeliest cluster in which the solute keeps its protons and ligands. Its vibrations are from one-sided differences of DFT's forces, less the potential's estimate of their anharmonic error. A solute X has the chemical potential of X(H₂O)₁₂, less that of (H₂O)₁₂ at a twelfth of the liquid's concentration. One minimum so stands for the liquid's many arrangements. Bound waters may come off as it relaxes, which leaves more than 12 outer ones, and those further ones are subtracted at water's own chemical potential. The solute's conformation isn't searched again among the waters, so it may keep an inner hydrogen bond that they would really open. A free ligand, or an ion with only water's ligands, usually has the mean of two or three independent searches. Any CCSD(T) value with outer waters is ωB97M-V's, plus what CCSD(T) changes in the reaction without them, in which each proton is for this counted as H₃O⁺ less H₂O. There is none if a species has another form among the waters.", "free_energies": "All methods share the terms for nuclear motion: a rigid rotor with B3LYP-D4's unscaled harmonic vibrations, from differences of its forces, with Grimme's free-rotor entropy for modes under about 100 cm⁻¹. Small imaginary wavenumbers, which waters' nearly free turns often give, count as real. The terms include the spin's multiplicity and the symmetry number, which for a complex and its clusters is that of its donors on the nearest ideal polyhedron, halved if it's chiral and its ligand isn't. A linear complex has the whole molecule's, if that is larger. Other forms, conformers and orbital degeneracy aren't counted. Solutes are at 1 mol/L, and water is the pure liquid.", "energies": "Final energies are single points by PySCF, in the def2-TZVPD basis with density fitting, in SMD's continuum of water at 25 °C, with SMD18's radii for Br and I and at least 2 Å for each metal. Elements past Kr have def2's scalar-relativistic core potentials, and there is no other relativity, no spin–orbit coupling and no counterpoise correction. The second continuum is C-PCM, with 1.2 times the van der Waals radii (1.32 Å for H, and at least 2.4 Å for metals) and no surface tensions. The values in a vacuum are on the same structures. There most ions with two or more negative charges don't bind their last electrons, which only the basis holds in. CCSD(T) is a composite estimate of its basis limit in a vacuum, with ωB97M-V's solvation energy added: Hartree–Fock in quadruple zeta, MP2's correlation extrapolated from triple and quadruple zeta (both by PySCF), and Psi4's DLPNO-CCSD(T) less its local MP2 in triple zeta, with its normal cut-offs, but for a tight one on pairs and looser ones on triples. The bases are jun-cc-pV(n+d)Z for H, B to F and Al to Cl, cc-pwCVnZ for the d block, and aug-cc-pwCVnZ less its highest diffuse shell for the heavier p block, with core potentials from Cu on. The d block's outer cores and the heavier p block's d shells are correlated, and other cores are frozen. On 14 small reactions of ours, the local approximation was 0.014 eV (0.6% of their mean size) from canonical CCSD(T) on average, and at most 0.04 eV (3%), and bound every complex a little too weakly.", "water": "With outer waters, a water molecule's chemical potential is the step from (H₂O)₁₂ to (H₂O)₁₃, by the means of about 16 searches of each. Without them, it's that of one molecule in the continuum, at 55.34 mol/L.", "protons": "With outer waters, the proton's chemical potential is calculated, as the step from (H₂O)₁₂ to H⁺(H₂O)₁₂. Without them it isn't calculated: its hydration free energy is −1112.5 kJ/mol, which Tissandier and colleagues derived from measurements (as given by Kelly, Cramer and Truhlar, J. Phys. Chem. B 111, 408).", "properties": "Charges, spins and Wiberg's bond orders are of ωB97M-V's orbitals in SMD, in intrinsic atomic orbitals that are built on the free atoms' Hartree–Fock orbitals. The frontier levels are that calculation's too, where the lowest empty one is often a diffuse state, and the dipole is about the centre of mass.", "tests": "Of 464 species that were searched again with twice the starts, 13 came out over 14 kJ/mol lower with outer waters, which is 2.5 powers of ten in a constant, and 13 as much higher. The largest fall was 25 kJ/mol. Of 925 searches of outer waters on ions that had several, 1 ended over 25 kJ/mol above their middle one, or the lower of two. Such a stray is left out, but wouldn't be noticed in a complex with a ligand, which nearly always has only one. In 189 reactions with no outer waters, ωB97M-V/def2-QZVPPD was 2.9 kJ/mol from the main method on average (4.2% of their free energies' mean size). In 189 reactions with no outer waters, ωB97M-V by Psi4 was 0.9 kJ/mol from the main method on average (1.3% of their free energies' mean size).", "runs": "The runs below include those on rival forms, whose warnings needn't apply to the forms that are used."}, "results": [{"model": "with 12 outer waters", "equation": "[Ge(H₂PO₄)₂(OH)₂(H₂O)] + H₂O ⇌ [Ge(H₂PO₄)₂(OH)₃(H₂O)]⁻ + H⁺", "known_error": "Against 183 pKa values of complexes and oxoacids that were measured, or follow from measured constants, ωB97M-V's values with 12 outer waters were 1.6 powers of ten off on average (26% of their mean size), with a mean error of −0.3. The other methods' average misses were: PBE0-D3(BJ) 2.2, r²SCAN-D4 2.6, CCSD(T) 2.1 (on 81). Between like-charged cases that differ only in the ion or the ligand, the 1548 changes were off by 55% of their measured mean size, and 90% of the 1221 of a power of ten or more had the right sign. Within one oxidation state, the 563 changes were off by 80% of their measured mean size, and 85% of the 362 of a power of ten or more had the right sign. The check of ωB97M-V, whose marks were 2 powers of ten, 50% and 85%, was missed. For the 50 with this case's charges, the mean error was −1.0, with a standard deviation of 2.2. For the 2 with this ion, the mean error was −1.4. For the 10 with this ligand, the mean error was −2.0, with a standard deviation of 2.0.", "scatter": "Independent searches of one solute's outer waters scatter by about 6 kJ/mol, which here is a standard deviation of about 1.4 in the value.", "pKa": {"ωB97M-V": 0.6, "PBE0-D3(BJ)": 1.6, "r²SCAN-D4": -0.5}, "agreement": "The 3 methods differ in sign, and span 2.1. They share the structures and the model of the water, whose errors aren't in that spread."}, {"model": "with no outer waters", "equation": "[Ge(H₂PO₄)₂(OH)₂(H₂O)] ⇌ [Ge(H₂PO₄)₂(OH)₃]⁻ + H⁺", "known_error": "Against 184 pKa values of complexes and oxoacids that were measured, or follow from measured constants, ωB97M-V's values with no outer waters were 3.7 powers of ten off on average (61% of their mean size), with a mean error of −1.6. The other methods' average misses were: PBE0-D3(BJ) 3.7, r²SCAN-D4 3.6, LC-ωPBE-D3(BJ) 3.8, CCSD(T) 4.3 (on 98). Between like-charged cases that differ only in the ion or the ligand, the 1583 changes were off by 91% of their measured mean size, and 87% of the 1256 of a power of ten or more had the right sign. Within one oxidation state, the 564 changes were off by 118% of their measured mean size, and 85% of the 363 of a power of ten or more had the right sign. The check of ωB97M-V, whose marks were 2 powers of ten, 50% and 85%, was missed. For the 51 with this case's charges, the mean error was −1.4, with a standard deviation of 3.9. For the 2 with this ion, the mean error was +3.6. For the 10 with this ligand, the mean error was −1.8, with a standard deviation of 1.5.", "pKa": {"ωB97M-V": -4.9, "PBE0-D3(BJ)": -1.9, "r²SCAN-D4": -3.4, "LC-ωPBE-D3(BJ)": -2.0, "CCSD(T)": -2.9}, "agreement": "The 5 methods agree in sign, and span 3.0, or 61% of ωB97M-V's value. They share the structures and the model of the water, whose errors aren't in that spread.", "in_another_continuum": {"ωB97M-V in C-PCM": -7.2}}], "free_energy's_parts_kJ_per_mol": {"ωB97M-V energy in a vacuum": 1221.8, "ωB97M-V SMD solvation": -91.9, "the protons' cited hydration": -1112.5, "B3LYP-D4 nuclear motion, with spin and symmetry": -45.2, "total with no outer waters": -27.9, "ωB97M-V change to the model with outer waters": 31.5, "total with 12 outer waters": 3.6}, "species": [{"species": "[Ge(H₂PO₄)₂(OH)₂(H₂O)]", "spin": "singlet", "coordination_number": 5, "shape": "trigonal bipyramidal", "opposite_each_other": ["H₂O and phosphoryl O of H₂PO₄"], "bonds_to_the_centre": [{"donor": "phosphoryl O of H₂PO₄", "B3LYP-D4_lengths_Å": [1.826, 1.875], "ωB97M-V_bond_orders": [0.6, 0.56]}, {"donor": "OH", "B3LYP-D4_lengths_Å": [1.762, 1.782], "ωB97M-V_bond_orders": [0.82, 0.77]}, {"donor": "H₂O", "B3LYP-D4_lengths_Å": [2.083], "ωB97M-V_bond_orders": [0.34]}], "ωB97M-V_charges_e": {"Ge": 1.76, "H₂PO₄, on average": -0.56, "OH, on average": -0.43, "H₂O": 0.23}, "the_ligands'_movable_protons_are_on": {"phosphoryl O": 4}, "most_positive_proton": {"on": "O", "ωB97M-V_charge_e": 0.452, "B3LYP-D4_bond_length_Å": 0.974}, "ωB97M-V_levels_eV": {"highest filled": -11.05, "lowest empty": 0.42}, "ωB97M-V_dipole_D": 13.52, "ωB97M-V_SMD_solvation_energy_kJ_per_mol": -161.5, "CCSD_T1_diagnostic": 0.0131, "B3LYP-D4_zero_point_energy_kJ_per_mol": 348.3, "symmetry_number": 1, "searched": {"relaxations by the learned potential": 308, "constitutions ranked by DFT": 31, "forms that DFT began to relax": 9}, "other_forms": [{"form": "[Ge(H₂PO₄)(H₃PO₄)(OH)₃]", "spin": "singlet", "shape": "trigonal bipyramidal", "donors": {"phosphoryl O of H₃PO₄": 1, "phosphoryl O of H₂PO₄": 1, "OH": 3}, "the_ligands'_movable_protons_are_on": {"phosphoryl O": 5}, "free_energy_above_it_with_no_outer_waters_kJ_per_mol": {"ωB97M-V": -0.5, "PBE0-D3(BJ)": 1.5, "r²SCAN-D4": 0.1, "LC-ωPBE-D3(BJ)": 1.3}}, {"form": "[Ge(H₂PO₄)₂(OH)₂]", "spin": "singlet", "shape": "tetrahedral", "donors": {"phosphoryl O of H₂PO₄": 2, "OH": 2}, "the_ligands'_movable_protons_are_on": {"phosphoryl O": 4}, "free_energy_above_it_with_no_outer_waters_kJ_per_mol": {"ωB97M-V": -6.3, "PBE0-D3(BJ)": -9.0, "r²SCAN-D4": -1.7, "LC-ωPBE-D3(BJ)": -11.7}}], "B3LYP-D4_harmonic_wavenumbers_cm⁻¹": "45 51 86 98 116 133 153 160 184 204 226 233 243 258 266 282 296 337 346 356 367 385 412 416 462 472 506 518 568 573 598 600 665 723 739 749 784 878 884 915 928 944 979 1010 1019 1023 1134 1157 1193 1201 1238 1605 2977 3367 3439 3707 3725 3746 3763 3779", "B3LYP-D4_atoms_Å": "Ge 0.000 0.000 0.000; O 0.302 -0.723 -1.649; P 0.242 0.008 -3.031; O -0.078 -1.077 -4.119; O -1.037 0.938 -2.995; O 1.499 0.707 -3.389; O 1.754 0.625 0.221; P 2.430 1.963 -0.212; O 3.131 1.719 -1.594; O 1.471 3.102 -0.176; O 3.707 2.153 0.700; O 0.069 -1.072 1.397; O -1.888 -0.853 -0.214; O -0.815 1.567 -0.232; H 3.524 2.512 1.586; H 0.911 -0.952 1.870; H -2.398 -0.507 -0.970; H -1.154 1.418 -2.139; H 2.524 1.341 -2.308; H -0.886 -1.605 -3.982; H -2.469 -0.776 0.564; H -0.149 2.297 -0.173", "forms_compared_with_outer_waters": {"about": "Each is from its own search, and as DFT left it. Their free energies are by ωB97M-V and the learned potential's vibrations, and are unsure by about 10 kJ/mol. ", "forms": [{"form": "[Ge(H₂PO₄)₂(OH)₂(H₂O)]", "spin": "singlet", "shape": "trigonal bipyramidal", "donors": {"phosphoryl O of H₂PO₄": 2, "OH": 2, "H₂O": 1}, "the_ligands'_movable_protons_are_on": {"phosphoryl O": 4}, "free_energy_kJ_per_mol": 0}, {"form": "[Ge(H₂PO₄)(H₃PO₄)(OH)₃(H₂O)]", "spin": "singlet", "shape": "octahedral", "donors": {"phosphoryl O of H₃PO₄": 1, "phosphoryl O of H₂PO₄": 1, "OH": 3, "H₂O": 1}, "the_ligands'_movable_protons_are_on": {"phosphoryl O": 5}, "free_energy_kJ_per_mol": 25}]}, "its_clusters_with_outer_waters": [{"hydrogen_bonds_given_to_the_outer_waters": 6, "hydrogen_bonds_taken_from_them": 6, "ωB97M-V_charge_on_them_e": 0.4, "B3LYP-D4_bonds_to_the_centre_Å": {"phosphoryl O of H₂PO₄": [1.823, 1.908], "OH": [1.77, 1.787], "H₂O": [1.972]}, "ωB97M-V_chemical_potential_less_that_with_no_outer_waters_kJ_per_mol": -73.7}], "the_first_cluster's_B3LYP-D4_atoms_Å": "Ge 0.000 0.000 0.000; O 0.386 -1.297 -1.222; P 0.746 -1.251 -2.740; O 0.366 -2.680 -3.219; O -0.251 -0.260 -3.441; O 2.175 -0.877 -3.005; O 1.804 0.621 -0.018; P 2.592 1.730 -0.752; O 3.526 1.022 -1.801; O 1.663 2.736 -1.385; O 3.613 2.359 0.240; O 0.121 -0.456 1.706; O -1.824 -0.747 0.046; O -0.688 1.519 -0.642; H 3.204 2.958 0.995; H 1.029 -0.286 2.082; H -2.294 -0.656 -0.845; H 0.094 0.716 -3.592; H 3.048 0.278 -2.288; H 0.607 -2.912 -4.203; H -2.428 -0.377 0.767; H 0.040 2.098 -0.969; O -1.174 1.516 3.231; H -0.720 0.799 2.731; H -1.320 2.225 2.560; O -1.547 3.339 1.190; H -1.387 2.654 0.494; H -2.450 3.658 1.044; O 0.698 4.778 0.299; H -0.143 4.391 0.629; H 1.010 4.134 -0.373; O 2.548 0.638 -5.276; H 3.477 0.833 -5.472; H 2.553 0.038 -4.494; O 0.647 2.062 -3.862; H 1.410 1.808 -4.429; H 1.044 2.371 -3.012; O 1.020 -0.920 -6.942; H 1.401 -0.968 -7.832; H 1.620 -0.323 -6.432; O 2.601 3.851 2.010; H 2.149 3.342 2.724; H 1.873 4.277 1.486; O -3.362 0.215 1.947; H -2.745 0.664 2.566; H -3.774 -0.493 2.466; O 0.910 -3.261 -5.625; H 0.986 -2.416 -6.151; H 1.780 -3.687 -5.690; O 2.497 0.107 2.880; H 2.195 0.920 3.350; H 2.997 0.437 2.117; O 1.359 2.363 3.987; H 0.407 2.135 3.846; H 1.442 2.625 4.917; O -2.843 -0.547 -2.361; H -2.013 -0.373 -2.857; H -3.384 0.249 -2.483"}, {"species": "[Ge(H₂PO₄)₂(OH)₃]⁻", "spin": "singlet", "coordination_number": 5, "shape": "trigonal bipyramidal", "opposite_each_other": ["phosphoryl O of H₂PO₄ and phosphoryl O of H₂PO₄"], "bonds_to_the_centre": [{"donor": "phosphoryl O of H₂PO₄", "B3LYP-D4_lengths_Å": [1.93, 1.947], "ωB97M-V_bond_orders": [0.49, 0.48]}, {"donor": "OH", "B3LYP-D4_lengths_Å": [1.78, 1.81, 1.812], "ωB97M-V_bond_orders": [0.77, 0.7, 0.7]}], "ωB97M-V_charges_e": {"Ge": 1.73, "H₂PO₄, on average": -0.69, "OH, on average": -0.45}, "the_ligands'_movable_protons_are_on": {"phosphoryl O": 4}, "most_positive_proton": {"on": "O", "ωB97M-V_charge_e": 0.442, "B3LYP-D4_bond_length_Å": 0.973}, "ωB97M-V_levels_eV": {"highest filled": -10.797, "lowest empty": 0.609}, "ωB97M-V_dipole_D": 6.68, "ωB97M-V_SMD_solvation_energy_kJ_per_mol": -253.5, "CCSD_T1_diagnostic": 0.0133, "B3LYP-D4_zero_point_energy_kJ_per_mol": 316.0, "symmetry_number": 6, "searched": {"relaxations by the learned potential": 308, "constitutions ranked by DFT": 29, "forms that DFT began to relax": 9}, "other_forms": [{"form": "[Ge(HPO₄)(H₂PO₄)(OH)₂]⁻", "spin": "singlet", "shape": "tetrahedral", "donors": {"phosphoryl O of H₂PO₄": 1, "phosphoryl O of HPO₄": 1, "OH": 2}, "the_ligands'_movable_protons_are_on": {"phosphoryl O": 3}, "free_energy_above_it_with_no_outer_waters_kJ_per_mol": {"ωB97M-V": -6.4, "PBE0-D3(BJ)": -14.0, "r²SCAN-D4": -4.5, "LC-ωPBE-D3(BJ)": -15.7}}, {"form": "[Ge(HPO₄)(H₂PO₄)(OH)₂(H₂O)]⁻", "spin": "singlet", "shape": "trigonal bipyramidal", "donors": {"phosphoryl O of HPO₄": 1, "phosphoryl O of H₂PO₄": 1, "OH": 2, "H₂O": 1}, "the_ligands'_movable_protons_are_on": {"phosphoryl O": 3}, "free_energy_above_it_with_no_outer_waters_kJ_per_mol": {"ωB97M-V": 2.7, "PBE0-D3(BJ)": -1.3, "r²SCAN-D4": 0.1, "LC-ωPBE-D3(BJ)": -0.6}}], "B3LYP-D4_harmonic_wavenumbers_cm⁻¹": "44 50 52 78 109 130 155 178 199 212 237 242 249 256 295 309 332 345 372 383 386 404 481 483 488 494 510 518 542 561 617 644 676 682 700 857 863 890 907 936 989 995 1014 1022 1069 1098 1181 1199 1233 1241 3206 3227 3599 3613 3738 3754 3784", "B3LYP-D4_atoms_Å": "Ge 0.000 0.000 0.000; O -1.777 -0.574 0.550; P -3.081 -0.183 -0.189; O -3.353 1.279 -0.167; O -4.264 -1.052 0.414; O -2.971 -0.804 -1.642; O 1.749 0.798 -3.038; P 2.116 1.410 -1.737; O 1.785 0.533 -0.506; O 1.428 2.818 -1.470; O 3.671 1.712 -1.727; O 0.723 -0.874 1.372; O -0.440 1.752 0.113; O -0.307 -0.806 -1.593; H -4.736 -0.631 1.154; H -2.007 -0.888 -1.894; H 0.626 2.691 -0.889; H 4.009 2.154 -0.928; H 0.028 -1.304 1.896; H -1.410 1.881 0.107; H 0.317 -0.498 -2.281", "forms_compared_with_outer_waters": {"about": "Each is from its own search, and as DFT left it. Their free energies are by ωB97M-V and the learned potential's vibrations, and are unsure by about 10 kJ/mol. ", "forms": [{"form": "[Ge(H₂PO₄)₂(OH)₃(H₂O)]⁻", "spin": "singlet", "shape": "octahedral", "donors": {"phosphoryl O of H₂PO₄": 2, "OH": 3, "H₂O": 1}, "the_ligands'_movable_protons_are_on": {"phosphoryl O": 4}, "free_energy_kJ_per_mol": 0}, {"form": "[Ge(H₂PO₄)₂(OH)₃]⁻", "spin": "singlet", "shape": "trigonal bipyramidal", "donors": {"phosphoryl O of H₂PO₄": 2, "OH": 3}, "the_ligands'_movable_protons_are_on": {"phosphoryl O": 4}, "free_energy_kJ_per_mol": 24}, {"form": "[Ge(HPO₄)(H₂PO₄)(OH)₂]⁻", "spin": "singlet", "shape": "tetrahedral", "donors": {"phosphoryl O of H₂PO₄": 1, "phosphoryl O of HPO₄": 1, "OH": 2}, "the_ligands'_movable_protons_are_on": {"phosphoryl O": 3}, "free_energy_kJ_per_mol": 34}]}, "its_clusters_with_outer_waters": [{"its_form_in_this_cluster": {"form": "[Ge(H₂PO₄)₂(OH)₃(H₂O)]⁻", "spin": "singlet", "shape": "octahedral", "donors": {"phosphoryl O of H₂PO₄": 2, "OH": 3, "H₂O": 1}, "the_ligands'_movable_protons_are_on": {"phosphoryl O": 4}}, "hydrogen_bonds_given_to_the_outer_waters": 6, "hydrogen_bonds_taken_from_them": 8, "ωB97M-V_charge_on_them_e": -0.02, "B3LYP-D4_bonds_to_the_centre_Å": {"phosphoryl O of H₂PO₄": [1.921, 1.931], "OH": [1.858, 1.859, 1.885], "H₂O": [2.029]}, "ωB97M-V_chemical_potential_less_that_with_no_outer_waters_kJ_per_mol": -49.3}], "the_first_cluster's_B3LYP-D4_atoms_Å": "Ge 0.000 0.000 0.000; O 1.770 0.114 -0.739; P 2.474 -0.126 -2.088; O 1.485 -0.176 -3.226; O 3.341 -1.434 -1.984; O 3.575 0.964 -2.287; O 2.239 -3.312 -0.581; P 1.325 -2.848 0.520; O 0.190 -1.921 0.059; O 0.671 -4.112 1.178; O 2.137 -2.080 1.637; O -1.707 -0.263 0.688; O 0.859 0.151 1.671; O -0.181 1.821 -0.319; O -0.732 -0.331 -1.864; H 2.919 -2.191 -1.451; H 3.227 1.946 -2.286; H -0.174 -3.917 1.737; H 1.733 -1.155 1.786; H -2.284 0.519 0.533; H 0.223 0.044 2.402; H -1.072 2.135 -0.075; H -1.116 -1.269 -2.008; H 0.016 -0.240 -2.528; O -3.011 2.087 -0.009; H -3.194 1.847 -0.951; H -3.832 2.452 0.353; O 0.070 2.839 -2.847; H -0.066 2.433 -1.953; H -0.488 3.631 -2.849; O -2.855 -2.667 0.253; H -3.820 -2.587 0.287; H -2.500 -1.746 0.395; O -3.008 1.182 -2.580; H -2.197 0.658 -2.394; H -3.688 0.522 -2.782; O 2.692 3.340 -2.225; H 1.778 3.244 -2.593; H 2.518 3.473 -1.255; O 1.259 -2.388 -4.786; H 1.392 -1.563 -4.256; H 2.117 -2.564 -5.200; O 3.101 1.653 2.044; H 2.286 1.096 1.972; H 3.151 1.910 2.976; O 1.874 3.506 0.363; H 1.097 2.928 0.164; H 2.410 2.958 0.981; O -1.330 -0.956 3.266; H -1.959 -0.583 3.901; H -1.641 -0.665 2.370; O 0.567 -4.097 -2.731; H 1.189 -3.878 -2.005; H 0.865 -3.540 -3.490; O -1.493 -3.611 2.457; H -2.084 -3.403 1.693; H -1.397 -2.736 2.902; O -1.740 -2.673 -2.291; H -0.951 -3.266 -2.372; H -2.152 -2.860 -1.417"}], "run_times": ["a search by a learned potential (OrbMol-v2, with a cheap continuum), with single points and forces by B3LYP-D4 in C-PCM water in PySCF, 2 runs (24 to 25 atoms): 794 to 1,053 s each on 16 vCPUs (AMD EPYC).", "relaxation of the likeliest forms by B3LYP-D4 in C-PCM water, in PySCF, 2 runs (24 to 25 atoms): 758 to 1,397 s each on 16 vCPUs (AMD EPYC, Intel Xeon).", "a search by a learned potential (OrbMol-v2, with a cheap continuum), with single points by B3LYP-D4 in C-PCM water in PySCF (3 atoms): 18 s on 8 vCPUs (AMD EPYC).", "relaxation of the likeliest forms by B3LYP-D4 in C-PCM water, in PySCF (3 atoms): 17 s on 4 vCPUs (AMD EPYC).", "vibrations by B3LYP-D4 in C-PCM water, in PySCF (3 atoms): 5 s on 4 vCPUs (AMD EPYC).", "def2-TZVPD single points in PySCF, in four functionals in SMD water, and in ωB97M-V also in C-PCM and a vacuum, 3 runs (3 to 19 atoms): 11 to 801 s each on 4 vCPUs (AMD EPYC).", "def2-TZVPD single points in PySCF, in four functionals in SMD water, and in ωB97M-V also in C-PCM and a vacuum, 6 runs (21 to 25 atoms): 573 to 963 s each on 8 vCPUs (AMD EPYC, Intel Xeon).", "vibrations by B3LYP-D4 in C-PCM water, in PySCF, 6 runs (18 to 22 atoms): 529 to 966 s each on 16 vCPUs (AMD EPYC).", "a search for forms with more bound waters by a learned potential (OrbMol-v2, with a cheap continuum), with single points by B3LYP-D4 in C-PCM water in PySCF, 2 runs (24 to 25 atoms): 75 to 97 s each on 8 vCPUs (AMD EPYC, Intel Xeon).", "a search of outer waters by a learned potential (OrbMol-v2, with a cheap continuum), 6 runs (54 to 61 atoms): 635 to 1,192 s each on 32 vCPUs (AMD EPYC, Intel Xeon).", "relaxation with outer waters by B3LYP-D4 in C-PCM water, in PySCF, 6 runs (54 to 61 atoms): 811 to 1,889 s each on 32 vCPUs (AMD EPYC, Intel Xeon).", "def2-TZVPD single points in PySCF, in three functionals in SMD water, 5 runs (54 to 61 atoms): 836 to 1,301 s each on 32 vCPUs (AMD EPYC).", "vibrations with outer waters by B3LYP-D4 in C-PCM water, in PySCF, 8 runs (58 to 60 atoms): 1,903 to 5,583 s each on 32 vCPUs (AMD EPYC, Intel Xeon)."]}